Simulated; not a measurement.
{"formula": "La2Ir4GeP3", "space_group": "P-4m2", "property": "Bader charges", "method": {"name": "r²SCAN, with Bader's analysis of the density", "program": "our DFT code", "known_error": "In our tests on over 100 crystals, our DFT code's and VASP's mean charges of an element differed by 0.01 e in the median, and by about 0.3 e at most, in perchlorates, where our DFT code's match a calculation with all the electrons."}, "notes": ["Sites are numbered by element in the order of the structure's list, and are given only where an element's atoms differ by 0.05 e or more.", "A Bader charge is not an oxidation state: in a salt it's usually smaller, and in an alloy it also counts how the atoms share the space.", "Our own script averages the atoms' charges, and gives any maximum of the density on a bond between two like atoms of a non-metal or metalloid to those atoms.", "Electrons between the atoms, as in an electride, count as an atom's unless the density has a maximum there.", "The values leave out spin–orbit coupling."], "structure": {"cell": {"a": 4.191, "c": 9.866}, "sites": [["La", "2g", 0, 0.5, 0.2546], ["Ir", "1a", 0, 0, 0], ["Ir", "1b", 0.5, 0.5, 0], ["Ir", "2g", 0, 0.5, 0.625], ["Ge", "1c", 0.5, 0.5, 0.5], ["P", "1d", 0, 0, 0.5], ["P", "2g", 0, 0.5, 0.8642]], "relaxed_in": "r²SCAN", "starting_structure": "a calculated one from the Alexandria database"}, "values": {"mean_charges_e": {"La": 1.59, "Ir": -0.7, "Ge": 0.39, "P": -0.26}, "charges_of_unlike_sites_e": {"Ir1": -0.47, "Ir2": -0.46, "Ir3": -0.94}, "mean_basin_volumes_Å3": {"La": 19.1, "Ir": 19.4, "Ge": 13.2, "P": 14.8}}, "ground_state": {"method": "r²SCAN", "program": "our DFT code", "energy_above_hull_meV_per_atom": 56, "magnetic_order": "none"}, "run_times": {"this_property": ["Our DFT code, r²SCAN single point with Bader charges (10 atoms, 576 k-points): 70 s on 4 vCPUs (Intel Xeon)."]}}